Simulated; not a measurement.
{"material": "amorphous SiO₂/largely crystalline HfO₂ with an oxide layer of 75% Sn and 25% W", "family": "dipole layers between amorphous silica and largely crystalline hafnia", "design": {"dopant": "Sn", "codopant": "W", "share": 25}, "added_cations_1e14_per_cm2": {"Sn": 5.44, "W": 1.81}, "method": "Learned potentials made this structure. NEP89 quenched the two films, and PET-MAD relaxed them, and then, with every mass set to 25 u, melted the middle of the stack at 5000 K, held it at 3200 K for 4.5 ps, cooled it to 1400 K in 9 ps and then to 100 K, and relaxed it. r²SCAN at 500 eV (PAW, Γ point, dipole correction) then relaxed it for up to 12 steps, towards 0.12 eV/Å. Atoms tagged 0 stayed where the potentials put them, and those tagged 2 moved as one body. The undoped stacks' and crystalline oxides' values were calculated beforehand in the DFT code, with the same PAW files. A threshold shift is the vacuum step of a blank, which is the same stack with a layer of HfO₂, less this stack's.", "check_against_measurements": "This method missed its check: for six elements, differences between mean shifts were 0.32 V off, where 0.25 was allowed and predicting no change gives 0.44. That supports a large change's direction, and not its size. The other quantities are unchecked. No measured shift was compared for Sn. No measured shift was compared for W.", "limits": "There is no silicon channel, gate metal or fixed charge, and the layer was put at the interface by hand. The potentials have no explicit long-range electrostatics. PET-MAD's energies favour large dipoles more than r²SCAN's do, so it probably exaggerates differences between layers. The slab's free faces can set its gap. The melt's height is fixed by an assumed volume for each oxide, which the added thickness mostly repeats.", "note": "This is one small glass. Its step scatters from glass to glass by 0.6 to 1.2 V, depending on the layer, so only the mean of many is a prediction. A state's shares are as the DFT code divides it among the atoms, and another division would give other shares.", "zero_of_the_shifts": "The blank only adds HfO₂ to HfO₂, which should shift nothing, yet its vacuum step lies 0.26 ± 0.05 V from that of the stack with no layer, for an unknown cause. So the zero of these shifts is unsure by about that much, and those from the blank were mostly more negative than the measured ones. This layer's mean shift is negative from the blank and positive from the stack with no layer, so the calculation doesn't show which way it moves a threshold.", "threshold_shift_of_all_cells_V": {"mean": -0.111, "standard_error": 0.076, "cells": 116, "mean_from_the_stack_with_no_layer": 0.153}, "r2SCAN": {"vacuum_step_hafnia_less_silica_eV": -0.944, "slab_gap_eV": 2.604, "highest_filled_state_shares": {"O": 0.95, "Si": 0.0, "Hf": 0.05, "W": 0.0, "Sn": 0.0}, "lowest_empty_state_shares": {"O": 0.52, "Si": 0.01, "Hf": 0.02, "W": 0.17, "Sn": 0.28}, "threshold_shift_V": -0.6, "largest_force_left_eV_per_angstrom": 0.118, "dopants": {"Sn": {"effective_coordination_number": 4.6, "oxygen_bond_angstrom": 2.008, "share_of_its_oxygens_on_Si": 0.33, "share_of_its_oxygens_on_Hf": 0.33}, "W": {"effective_coordination_number": 4.22, "oxygen_bond_angstrom": 1.821, "share_of_its_oxygens_on_Si": 0.22, "share_of_its_oxygens_on_Hf": 0.22}}, "Si_O_Si_bridges": 44, "oxygens_on_one_Si": 8, "O_O_bonds": 0}, "structure_from_the_learned_potentials": {"cell_angstrom": [10.5, 10.5, 30.0], "elements": "O Si Si Si O O O Si O O O O O O O Si O O Si Si O O Si O O Si O O Si O Si O Si O Si O O O Si O O O O O Si Si O O O Si O O O O Si O O Si O O O O O Si O Si O Si Si Si O O O O O Hf O Hf O O Hf Hf Hf Hf Hf O O O Hf O O O O Hf O Hf O O O O O O O O O O O O O Hf O Hf Hf O Hf Hf O O O O Hf Hf O O O Hf O O Hf O Hf Hf Hf O O O Hf O O O O Hf O O W O O O O Sn O O O Sn O O O O O O Sn O O Sn O Sn O Sn W O", "tags": "11101010011010101100010010001110100001111110111101101010100001010011101011112111111121212122222122121222122212212221111121112221112222112212212111111111111111111111111111", "positions_angstrom": [[2.982, 7.578, 11.897], [6.589, 9.366, 10.722], [1.584, 7.014, 12.465], [6.634, 8.382, 7.682], [5.098, 1.41, 13.677], [3.826, 2.789, 8.997], [8.025, 9.284, 11.497], [9.465, 2.589, 8.449], [0.504, 2.255, 7.986], [1.384, 7.312, 14.084], [0.582, 7.487, 11.247], [0.215, 10.23, 7.943], [5.453, 5.565, 11.472], [9.564, 5.928, 6.262], [5.94, 0.273, 11.251], [0.152, 10.073, 6.308], [0.591, 2.998, 11.775], [7.683, 4.218, 11.304], [8.408, 1.641, 6.013], [4.251, 2.934, 7.457], [5.741, 6.997, 7.684], [4.106, 9.714, 12.834], [5.97, 5.375, 7.604], [7.142, 5.053, 6.541], [7.338, 6.119, 13.131], [5.689, 0.572, 6.275], [8.088, 7.968, 7.138], [10.138, 7.206, 8.573], [10.492, 1.69, 11.038], [1.591, 5.386, 12.552], [6.244, 4.425, 10.605], [8.391, 1.663, 7.647], [3.902, 2.763, 10.582], [6.766, 9.087, 9.124], [2.854, 0.858, 6.32], [1.548, 0.157, 5.648], [4.211, 0.313, 5.605], [1.166, 0.953, 10.164], [10.309, 6.602, 10.096], [4.931, 2.519, 16.152], [5.453, 3.07, 10.889], [9.763, 8.932, 13.52], [2.882, 3.932, 10.975], [4.683, 4.481, 7.158], [8.402, 5.478, 12.008], [4.381, 8.214, 12.342], [5.502, 8.243, 11.171], [9.343, 2.218, 10.011], [3.076, 2.492, 6.395], [4.959, 1.134, 15.281], [0.593, 5.147, 10.132], [6.43, 4.784, 9.04], [8.83, 6.431, 10.777], [9.149, 4.119, 8.053], [5.694, 5.873, 13.056], [2.651, 0.53, 7.931], [4.979, 7.25, 13.51], [9.586, 7.378, 7.039], [9.504, 0.503, 5.614], [8.792, 3.213, 5.614], [6.974, 1.133, 5.424], [3.62, 1.422, 11.428], [6.045, 9.573, 6.769], [4.724, 0.617, 12.305], [5.433, 1.809, 7.311], [8.686, 4.574, 6.559], [9.903, 0.611, 12.037], [8.912, 9.998, 12.669], [1.381, 4.342, 11.335], [1.196, 0.878, 8.564], [7.982, 0.326, 13.717], [10.424, 8.464, 6.142], [8.404, 2.68, 20.885], [10.091, 8.012, 18.984], [10.144, 2.754, 18.948], [8.461, 6.655, 19.333], [10.14, 1.297, 22.761], [3.098, 4.161, 20.473], [4.937, 7.957, 20.653], [6.591, 2.712, 19.001], [4.881, 1.55, 19.286], [10.135, 4.096, 20.453], [10.174, 9.396, 20.409], [6.631, 9.306, 20.41], [6.64, 5.076, 24.149], [6.527, 0.179, 18.663], [4.891, 9.028, 24.514], [1.362, 2.681, 20.885], [4.891, 7.66, 23.043], [3.039, 5.619, 19.05], [3.136, 3.825, 22.563], [6.64, 6.543, 22.755], [10.143, 3.825, 22.566], [10.139, 5.074, 24.152], [3.138, 1.296, 22.758], [8.458, 1.5, 19.178], [4.887, 3.778, 24.514], [1.392, 9.024, 24.515], [2.914, 8.148, 18.759], [10.139, 6.544, 22.759], [3.187, 2.715, 19.044], [1.392, 3.778, 24.526], [1.389, 0.967, 24.576], [8.39, 0.971, 24.575], [2.353, 4.127, 15.462], [8.386, 6.222, 24.573], [6.647, 3.823, 22.566], [4.891, 0.969, 24.568], [7.112, 8.174, 18.674], [4.89, 2.41, 23.042], [6.647, 9.073, 22.56], [1.358, 1.518, 19.157], [1.389, 7.659, 23.041], [1.389, 6.221, 24.573], [8.39, 7.661, 23.041], [1.285, 6.682, 19.12], [4.652, 5.629, 17.089], [1.309, 5.224, 20.693], [6.404, 0.428, 15.733], [1.432, 7.957, 20.87], [10.14, 10.321, 24.146], [3.153, 9.324, 20.421], [3.21, 0.187, 18.635], [10.069, 5.489, 18.854], [3.142, 6.545, 22.759], [6.642, 10.324, 24.145], [10.142, 9.074, 22.559], [4.893, 0.023, 20.636], [6.638, 4.146, 20.452], [8.319, 7.931, 20.931], [1.389, 2.412, 23.05], [8.392, 2.414, 23.048], [3.139, 10.321, 24.145], [8.395, 3.779, 24.525], [7.279, 5.213, 16.151], [7.791, 2.931, 14.74], [3.139, 5.073, 24.15], [6.643, 1.295, 22.756], [4.908, 2.692, 20.952], [4.892, 6.221, 24.576], [8.393, 9.028, 24.516], [4.82, 6.536, 18.841], [3.139, 9.073, 22.558], [1.571, 1.828, 17.029], [8.301, 1.323, 15.31], [10.084, 1.514, 15.075], [4.89, 5.195, 20.549], [2.101, 1.746, 14.236], [9.755, 6.624, 15.534], [6.728, 9.386, 17.084], [1.557, 6.817, 17.053], [8.319, 1.589, 17.08], [1.485, 10.498, 20.583], [10.23, 8.576, 15.406], [8.547, 9.506, 16.152], [10.166, 0.295, 18.907], [10.409, 4.104, 15.479], [4.94, 8.466, 17.183], [6.714, 5.641, 18.961], [5.248, 4.662, 13.99], [8.683, 4.955, 14.865], [9.517, 5.0, 13.055], [1.233, 9.492, 16.259], [5.487, 4.389, 15.922], [8.324, 10.464, 20.57], [3.062, 9.331, 17.046], [3.828, 0.125, 15.743], [1.206, 5.771, 15.49], [1.259, 2.574, 15.462], [8.408, 5.219, 20.787]]}, "structure_after_r2SCAN": {"cell_angstrom": [10.5, 10.5, 30.0], "elements": "O Si Si Si O O O Si O O O O O O O Si O O Si Si O O Si O O Si O O Si O Si O Si O Si O O O Si O O O O O Si Si O O O Si O O O O Si O O Si O O O O O Si O Si O Si Si Si O O O O O Hf O Hf O O Hf Hf Hf Hf Hf O O O Hf O O O O Hf O Hf O O O O O O O O O O O O O Hf O Hf Hf O Hf Hf O O O O Hf Hf O O O Hf O O Hf O Hf Hf Hf O O O Hf O O O O Hf O O W O O O O Sn O O O Sn O O O O O O Sn O O Sn O Sn O Sn W O", "tags": "11101010011010101100010010001110100001111110111101101010100001010011101011112111111121212122222122121222122212212221111121112221112222112212212111111111111111111111111111", "positions_angstrom": [[2.985, 7.76, 11.814], [6.623, 9.421, 10.706], [1.612, 7.134, 12.387], [6.634, 8.382, 7.682], [5.146, 1.633, 13.533], [3.826, 2.789, 8.997], [8.072, 9.348, 11.443], [9.465, 2.589, 8.449], [0.504, 2.255, 7.986], [1.422, 7.464, 13.984], [0.572, 7.559, 11.194], [0.215, 10.23, 7.943], [5.43, 5.636, 11.425], [9.564, 5.928, 6.262], [5.979, 0.345, 11.187], [0.152, 10.073, 6.308], [0.581, 3.072, 11.784], [7.667, 4.3, 11.317], [8.408, 1.641, 6.013], [4.251, 2.934, 7.457], [5.741, 6.997, 7.684], [4.214, 9.824, 12.862], [5.97, 5.375, 7.604], [7.142, 5.053, 6.541], [7.31, 6.239, 13.084], [5.689, 0.572, 6.275], [8.088, 7.968, 7.138], [10.138, 7.206, 8.573], [10.531, 1.747, 11.033], [1.653, 5.501, 12.493], [6.229, 4.468, 10.608], [8.391, 1.663, 7.647], [3.886, 2.799, 10.576], [6.766, 9.087, 9.124], [2.854, 0.858, 6.32], [1.548, 0.157, 5.648], [4.211, 0.313, 5.605], [1.203, 1.019, 10.155], [10.292, 6.644, 10.086], [4.948, 2.714, 16.084], [5.428, 3.126, 10.91], [9.744, 9.0, 13.512], [2.859, 3.967, 10.939], [4.683, 4.481, 7.158], [8.375, 5.595, 11.963], [4.392, 8.323, 12.332], [5.548, 8.313, 11.201], [9.358, 2.244, 10.016], [3.076, 2.492, 6.395], [4.998, 1.38, 15.133], [0.559, 5.188, 10.139], [6.43, 4.784, 9.04], [8.791, 6.521, 10.713], [9.149, 4.119, 8.053], [5.67, 5.955, 13.003], [2.651, 0.53, 7.931], [4.916, 7.302, 13.482], [9.586, 7.378, 7.039], [9.504, 0.503, 5.614], [8.792, 3.213, 5.614], [6.974, 1.133, 5.424], [3.619, 1.432, 11.372], [6.045, 9.573, 6.769], [4.778, 0.714, 12.245], [5.433, 1.809, 7.311], [8.686, 4.574, 6.559], [9.994, 0.625, 12.004], [8.951, 10.06, 12.617], [1.377, 4.412, 11.33], [1.196, 0.878, 8.564], [8.003, 0.473, 13.571], [10.424, 8.464, 6.142], [8.361, 3.04, 20.614], [10.069, 8.35, 18.722], [10.131, 3.082, 18.692], [8.429, 6.988, 19.1], [10.11, 1.654, 22.503], [3.048, 4.469, 20.215], [4.913, 8.305, 20.403], [6.546, 3.092, 18.715], [4.859, 1.892, 19.01], [10.098, 4.431, 20.201], [10.132, 9.729, 20.157], [6.61, 9.666, 20.182], [6.61, 5.433, 23.892], [6.508, 0.531, 18.416], [4.861, 9.385, 24.256], [1.336, 3.025, 20.629], [4.861, 8.017, 22.786], [2.962, 5.882, 18.75], [3.106, 4.182, 22.306], [6.61, 6.9, 22.497], [10.113, 4.182, 22.309], [10.109, 5.431, 23.894], [3.108, 1.653, 22.5], [8.429, 1.843, 18.93], [4.857, 4.136, 24.256], [1.362, 9.381, 24.258], [2.932, 8.424, 18.541], [10.109, 6.901, 22.501], [3.152, 3.024, 18.778], [1.362, 4.135, 24.268], [1.359, 1.324, 24.318], [8.36, 1.328, 24.317], [2.378, 4.367, 15.354], [8.356, 6.579, 24.315], [6.617, 4.18, 22.308], [4.861, 1.326, 24.31], [7.149, 8.547, 18.466], [4.86, 2.767, 22.785], [6.617, 9.43, 22.303], [1.323, 1.83, 18.926], [1.359, 8.016, 22.783], [1.359, 6.578, 24.316], [8.36, 8.018, 22.784], [1.248, 7.005, 18.932], [4.622, 6.015, 16.822], [1.273, 5.566, 20.474], [6.452, 0.689, 15.537], [1.404, 8.304, 20.616], [10.11, 10.678, 23.889], [3.144, 9.669, 20.187], [3.202, 0.479, 18.408], [10.043, 5.82, 18.617], [3.112, 6.902, 22.501], [6.612, 10.682, 23.888], [10.112, 9.431, 22.302], [4.874, 0.378, 20.386], [6.589, 4.504, 20.196], [8.316, 8.284, 20.682], [1.359, 2.769, 22.792], [8.362, 2.771, 22.79], [3.109, 10.678, 23.888], [8.365, 4.136, 24.267], [7.317, 5.272, 16.113], [7.862, 3.136, 14.443], [3.109, 5.43, 23.892], [6.613, 1.652, 22.498], [4.879, 3.045, 20.676], [4.862, 6.578, 24.318], [8.363, 9.385, 24.259], [4.728, 6.874, 18.631], [3.109, 9.43, 22.301], [1.602, 2.021, 16.801], [8.36, 1.561, 15.086], [10.148, 1.739, 14.838], [4.817, 5.545, 20.297], [2.211, 2.039, 14.035], [9.716, 6.805, 15.444], [6.733, 9.691, 16.886], [1.463, 7.19, 16.842], [8.345, 1.916, 16.834], [1.459, 10.831, 20.334], [10.253, 8.755, 15.41], [8.582, 9.765, 16.031], [10.126, 0.623, 18.664], [10.439, 4.3, 15.359], [4.953, 8.774, 17.003], [6.653, 6.024, 18.744], [5.277, 4.734, 13.941], [8.69, 5.134, 14.785], [9.538, 5.195, 12.981], [1.262, 9.82, 16.043], [5.466, 4.603, 15.89], [8.291, 10.824, 20.329], [3.073, 9.62, 16.847], [3.852, 0.379, 15.55], [1.204, 5.977, 15.38], [1.296, 2.792, 15.256], [8.373, 5.565, 20.54]]}, "run_times": ["melt and quench of 2 cells with the learned potential PET-MAD, 64 runs (170 atoms): 2,104 to 5,144 s each on 4 vCPUs (AMD EPYC, Intel Xeon).", "r²SCAN relaxation, 128 runs (170 atoms): 124 to 938 s each on 16 vCPUs (AMD EPYC, Intel Xeon).", "HSE06 single point, 3 runs (170 atoms): 432 to 1,078 s each on 16 vCPUs (AMD EPYC, Intel Xeon)."]}